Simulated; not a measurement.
{"formula": "YTiRuSi2", "space_group": "I-4m2", "property": "Mössbauer parameters", "of": {"nucleus": "99Ru"}, "method": {"name": "r²SCAN", "program": "dft", "known_error": "In our tests its isomer shifts missed 11 measured ones by 0.06 mm/s on average, of a range of 1.9."}, "notes": ["The parameters are for atoms at rest. Velocities are for the γ ray of 89.4 keV. The coupling is eQVzz, for the excited level's tabulated quadrupole moment Q of +231 mb (Stone, IAEA, INDC(NDS)-0833, 2021).", "The isomer shift is against Ru metal, from the density at the nucleus by a straight line that is fitted to the measured shifts of 11 sites. Four of those are complex ions, which we calculated in salts of our own choice. We haven't compared this nucleus's calculated couplings with measured ones."], "structure": {"cell": {"a": 3.982, "c": 10.809}, "sites": [["Y", "2a", 0, 0, 0], ["Ti", "2c", 0, 0.5, 0.25], ["Ru", "2d", 0, 0.5, 0.75], ["Si", "4e", 0, 0, 0.3885]], "relaxed_in": "r²SCAN", "starting_structure": "a calculated one from the Alexandria database"}, "values": {"sites": {"Ru": {"isomer_shift_mm_per_s": -0.25, "quadrupole_coupling_mm_per_s": 0.39, "Vzz_1e21_V_per_m2": 5.05, "asymmetry": 0, "Vzz_axis": "along c"}}}, "ground_state": {"method": "r²SCAN", "program": "dft", "energy_above_hull_meV_per_atom": 24, "magnetic_order": "none"}, "notes_on_the_results": {"notes": ["By Löwdin's projections, Ru's d orbitals hold 7.45 electrons, and dxy + dx²−y² − (dxz + dyz)/2 − dz² is +0.06, with z along the axis of Vzz. These counts move charge from anions to cations, so they compare only between sites with like neighbours, and to about 0.03 electron. A positive imbalance makes Vzz more positive, but uneven p orbitals, which aren't counted, often outweigh it."]}, "run_times": {"this_property": ["r²SCAN single point with electric field gradients, 2 runs (5 atoms): 17 s (2,048 k-points) and 33 s (4,608 k-points) on 4 vCPUs (AMD EPYC).", "r²SCAN single point (5 atoms, 972 k-points): 14 s on 4 vCPUs (AMD EPYC).", "Together these used 4.3 vCPU-minutes."]}}